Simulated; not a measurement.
{"material": "amorphous Y₀.₈Si₀.₂O₁.₆ on monolayer MoSe₂", "family": "amorphous insulators on monolayer channels", "design": {"channel": "MoSe2", "host": "Y", "guest": "Si", "share": 0.2, "nitrogen": 0}, "what": "one periodic stack of amorphous Y₀.₈Si₀.₂O₁.₆ and monolayer MoSe₂, with two interfaces", "formula": "Mo12Y36H8O76Se24Si9", "method": "A stack is periodic, with one perfect trigonal prismatic sheet of 12 formula units between the two faces of a film of the insulator. The film was melted and quenched alone by the learned potential PET-MAD, with every mass set to 25 u, and four hydrogens on each face, which extra anions balance (two H₂O in an oxide). Restraints kept it within 21 Å, the anions apart, and each hydrogen on an anion near its face. That potential, with D3's dispersion, laid the sheet on the film and set the stack's height. Then r²SCAN+rVV10 relaxed its atoms for up to about eight steps at Γ, and r²SCAN at one other k-point lined up the sheet and the film's middle by the potentials at their atoms. The insulator's edges are medians over 6 cells of the glass alone, which PET-MAD quenched and r²SCAN relaxed. They are from PBE0 with 1/ε∞ of exact exchange, in one snapshot of PET-MAD's zero-point and 300 K vibrations. The sheet is cut from the 2H crystal, as r²SCAN+rVV10 relaxes that. Its edges are the free sheet's in HSE06, each moved as spin–orbit coupling moves r²SCAN's. The code is our DFT code, but for the crystal, the spin–orbit shifts and the glass's ε∞, which are VASP's.", "check_against_measurements": {"summary": "This method failed its check, against 20 barriers for holes by photoemission on MoS₂ and WS₂ of one or more layers. A change of insulator was 1.31 eV off (root mean square), where 0.5 was allowed and predicting no change gives 1.28. The values were 1.0 eV off, and the worst, one each of TiO₂ and ZnO, 2.5 eV. Three changes of channel on silica were 0.95 eV off, against 0.57. Six conduction edges by internal photoemission were from 0.4 eV too low to 1.4 eV too high. These figures are from before hydrogen was tethered to the anions in the melt. The channel's gap, which the barrier for electrons subtracts, is unchecked, as are the density, the permittivity and the bonds.", "properties": {}}, "caveats": ["The barriers rest on the dipoles of the film's faces, which the potential and the assumed amount of hydrogen set, and the standard errors leave that out. The potential feels no long-range field, and nothing keeps a film unpolarised. So a stack's barriers are for the film's middle, between faces whose own can differ by 2 eV. An insulator that is grown on a sheet may meet it quite differently, and its screening of the sheet's gap isn't included.", "A stack has a gap if r²SCAN gives it over 0.3 eV at its one k-point. The others are averaged in, and the mean is unsound if they are the majority.", "By our own rule, a cell is partly crystallised if its cations' strongest Bragg peak is over half a perfect crystal's. Glassy ones have 0.15 to 0.4 of it, and some lie between.", "The hybrid's gaps of these glasses can miss those of real films by about 2 eV either way. Silica's is 9.9 eV against a measured 8.9 (Afanas'ev and Stesmans, 2000).", "The quick quench leaves defects in some films, such as molecules of water, or silicon with under four anions."], "this_stack": {"electron_barrier_ev": 3.154, "hole_barrier_ev": 1.318, "r2scan_gap_at_one_k_point_ev": 1.308}, "mean_of_all_stacks": {"electron_barrier_ev": 2.972, "hole_barrier_ev": 1.5, "percent_with_a_gap": 100.0}, "partly_crystallised": false, "strongest_bragg_peak_of_the_cations": 0.228, "closest_pair_across_without_hydrogen": {"atoms": "Se–O", "angstrom": 3.09}, "hydrogens_on_no_anion": 0, "oxygens_with_two_or_more_hydrogens": 0, "silicons_with_under_four_anions": 0, "quench_ps": 15.0, "structure_from_learned_potential": {"lattice_angstrom": [[11.46, 0.0, 0.0], [-5.73, 9.924, 0.0], [0.0, 0.0, 24.389]], "sites_fractional": [["Mo", 0.1734, 0.6879, 0.0602], ["Se", 0.8402, 0.3543, 0.9927], ["Se", 0.8402, 0.3554, 0.1283], ["Mo", 0.3406, 0.0213, 0.0605], ["Se", 0.0065, 0.6872, 0.9918], ["Se", 0.0065, 0.6888, 0.1278], ["Mo", 0.1746, 0.1892, 0.0599], ["Se", 0.8379, 0.8536, 0.992], ["Se", 0.8422, 0.8554, 0.128], ["Mo", 0.3398, 0.5213, 0.0619], ["Se", 0.0066, 0.1882, 0.9925], ["Se", 0.007, 0.1877, 0.1276], ["Mo", 0.5054, 0.8543, 0.0613], ["Se", 0.1748, 0.5215, 0.9931], ["Se", 0.1722, 0.5222, 0.1288], ["Mo", 0.5061, 0.355, 0.0616], ["Se", 0.1744, 0.022, 0.9918], ["Se", 0.1726, 0.0212, 0.1269], ["Mo", 0.6733, 0.6883, 0.0618], ["Se", 0.3417, 0.3565, 0.9929], ["Se", 0.3391, 0.3539, 0.129], ["Mo", 0.8396, 0.0205, 0.0603], ["Se", 0.5069, 0.6884, 0.9953], ["Se", 0.5067, 0.6888, 0.1298], ["Mo", 0.673, 0.189, 0.0605], ["Se", 0.3406, 0.8547, 0.9923], ["Se", 0.3384, 0.8541, 0.1286], ["Mo", 0.8398, 0.5214, 0.0604], ["Se", 0.506, 0.1894, 0.9937], ["Se", 0.507, 0.1879, 0.1288], ["Mo", 0.0063, 0.8544, 0.0593], ["Se", 0.6712, 0.5216, 0.994], ["Se", 0.6743, 0.5215, 0.1292], ["Mo", 0.0074, 0.3558, 0.0606], ["Se", 0.6721, 0.0207, 0.9929], ["Se", 0.6726, 0.0223, 0.1273], ["Y", 0.2275, 0.8371, 0.7114], ["Y", 0.9586, 0.3466, 0.7786], ["Si", 0.2554, 0.2196, 0.4946], ["O", 0.7404, 0.0945, 0.544], ["Y", 0.6807, 0.3549, 0.8104], ["Si", 0.6398, 0.5286, 0.7192], ["O", 0.2251, 0.2852, 0.2662], ["O", 0.8449, 0.5464, 0.3716], ["O", 0.9911, 0.6639, 0.4763], ["O", 0.2454, 0.0038, 0.6414], ["O", 0.214, 0.8343, 0.315], ["O", 0.6889, 0.8045, 0.5691], ["O", 0.7662, 0.0204, 0.4184], ["O", 0.9434, 0.3616, 0.6867], ["O", 0.4792, 0.9362, 0.5173], ["O", 0.0323, 0.0078, 0.6913], ["Y", 0.3824, 0.3595, 0.6306], ["O", 0.1691, 0.6047, 0.5577], ["O", 0.4357, 0.6464, 0.5451], ["Y", 0.3956, 0.0538, 0.5663], ["Y", 0.6579, 0.117, 0.4634], ["Y", 0.3271, 0.7371, 0.4889], ["O", 0.2131, 0.84, 0.5471], ["Y", 0.6011, 0.3936, 0.5356], ["Y", 0.0343, 0.0881, 0.2517], ["O", 0.0305, 0.7755, 0.7464], ["O", 0.6347, 0.6098, 0.4976], ["O", 0.7441, 0.7637, 0.3813], ["Y", 0.4769, 0.1852, 0.6989], ["O", 0.7448, 0.2026, 0.7801], ["O", 0.0621, 0.2235, 0.7634], ["O", 0.0799, 0.6979, 0.639], ["O", 0.2395, 0.0745, 0.5149], ["O", 0.4752, 0.5148, 0.3785], ["Si", 0.2416, 0.9763, 0.2889], ["O", 0.5571, 0.1713, 0.8715], ["Si", 0.5784, 0.6451, 0.5533], ["O", 0.3031, 0.2294, 0.4311], ["Y", 0.384, 0.6258, 0.7004], ["Y", 0.9331, 0.0903, 0.5539], ["O", 0.8569, 0.0812, 0.6405], ["Si", 0.8589, 0.4123, 0.3818], ["Y", 0.6269, 0.9849, 0.7388], ["Y", 0.2076, 0.4299, 0.5499], ["O", 0.1651, 0.4944, 0.4648], ["Y", 0.6749, 0.7438, 0.8156], ["O", 0.5898, 0.9925, 0.3001], ["O", 0.5152, 0.1911, 0.4953], ["O", 0.8888, 0.8105, 0.8381], ["O", 0.2496, 0.4466, 0.6406], ["O", 0.5882, 0.8221, 0.6729], ["Y", 0.579, 0.1774, 0.314], ["O", 0.7839, 0.2996, 0.3367], ["O", 0.9919, 0.3172, 0.5664], ["Y", 0.339, 0.3079, 0.3452], ["O", 0.7891, 0.4097, 0.567], ["O", 0.7683, 0.6569, 0.6892], ["O", 0.1217, 0.964, 0.2526], ["Y", 0.325, 0.0447, 0.4282], ["O", 0.4194, 0.0007, 0.747], ["O", 0.1221, 0.3065, 0.3842], ["Y", 0.3575, 0.0423, 0.8295], ["O", 0.4771, 0.7373, 0.4268], ["O", 0.5156, 0.8, 0.7837], ["O", 0.8142, 0.503, 0.8762], ["O", 0.1481, 0.1735, 0.6084], ["Y", 0.0609, 0.2482, 0.6751], ["O", 0.7889, 0.9167, 0.7541], ["Y", 0.6788, 0.5728, 0.3389], ["O", 0.227, 0.8164, 0.8365], ["O", 0.4951, 0.5044, 0.7004], ["O", 0.5022, 0.7301, 0.3229], ["O", 0.3864, 0.0387, 0.2521], ["O", 0.3144, 0.5006, 0.777], ["O", 0.2704, 0.8205, 0.4214], ["O", 0.6677, 0.4021, 0.707], ["Y", 0.9585, 0.4759, 0.512], ["O", 0.4684, 0.2518, 0.7861], ["Y", 0.9947, 0.6866, 0.8302], ["O", 0.5395, 0.3534, 0.3191], ["O", 0.3051, 0.2306, 0.7004], ["O", 0.9069, 0.9443, 0.4882], ["Y", 0.4129, 0.858, 0.3466], ["O", 0.8168, 0.3466, 0.444], ["Y", 0.7275, 0.9066, 0.3171], ["O", 0.5077, 0.0627, 0.3914], ["Y", 0.8026, 0.8613, 0.6649], ["O", 0.2016, 0.095, 0.8207], ["O", 0.9541, 0.0342, 0.3293], ["O", 0.8202, 0.0022, 0.2347], ["Si", 0.1437, 0.4514, 0.3997], ["O", 0.0269, 0.4872, 0.3799], ["O", 0.735, 0.7207, 0.273], ["O", 0.9923, 0.9208, 0.5945], ["Si", 0.1165, 0.0267, 0.6351], ["O", 0.0886, 0.505, 0.8491], ["Y", 0.0584, 0.7322, 0.3909], ["Y", 0.9927, 0.0812, 0.4131], ["O", 0.2374, 0.6683, 0.7376], ["Y", 0.0046, 0.9807, 0.7814], ["O", 0.1112, 0.2148, 0.4955], ["O", 0.0921, 0.9251, 0.4218], ["O", 0.57, 0.5328, 0.5951], ["O", 0.4931, 0.6618, 0.8724], ["O", 0.4912, 0.2529, 0.6068], ["Y", 0.5738, 0.9108, 0.5955], ["Y", 0.7947, 0.2466, 0.6175], ["O", 0.3007, 0.0924, 0.3369], ["Y", 0.7014, 0.8148, 0.457], ["O", 0.6517, 0.5523, 0.7855], ["Y", 0.3129, 0.6676, 0.8227], ["O", 0.3565, 0.3476, 0.532], ["O", 0.3423, 0.8038, 0.6279], ["Si", 0.1982, 0.7341, 0.5955], ["O", 0.5899, 0.0841, 0.6486], ["Y", 0.038, 0.8599, 0.5107], ["Si", 0.4398, 0.6327, 0.3751], ["Y", 0.3008, 0.3031, 0.7798], ["O", 0.8968, 0.5026, 0.7767], ["Y", 0.9119, 0.5719, 0.6951], ["O", 0.2763, 0.5686, 0.3671], ["H", 0.388, 0.9852, 0.2218], ["H", 0.7313, 0.7159, 0.2337], ["H", 0.7614, 0.0206, 0.2129], ["H", 0.2783, 0.3312, 0.2344], ["H", 0.0645, 0.4808, 0.8869], ["H", 0.6061, 0.1416, 0.8936], ["H", 0.4766, 0.5973, 0.9008], ["H", 0.7803, 0.5066, 0.9117]]}, "structure_after_r2scan": {"lattice_angstrom": [[11.46, 0.0, 0.0], [-5.73, 9.924, 0.0], [0.0, 0.0, 24.389]], "sites_fractional": [["Mo", 0.2305, 0.7647, 0.0586], ["Se", 0.9, 0.4326, 0.9912], ["Se", 0.8985, 0.4327, 0.1277], ["Mo", 0.3994, 0.1006, 0.0588], ["Se", 0.064, 0.7639, 0.9899], ["Se", 0.0655, 0.7661, 0.1271], ["Mo", 0.2312, 0.265, 0.0592], ["Se", 0.8973, 0.9316, 0.991], ["Se", 0.9028, 0.9335, 0.1272], ["Mo", 0.3995, 0.6007, 0.06], ["Se", 0.0645, 0.2653, 0.9913], ["Se", 0.0644, 0.264, 0.1279], ["Mo", 0.5654, 0.9324, 0.0596], ["Se", 0.2326, 0.5982, 0.9911], ["Se", 0.2317, 0.6, 0.1277], ["Mo", 0.5647, 0.4322, 0.0607], ["Se", 0.2329, 0.1, 0.9902], ["Se", 0.232, 0.0985, 0.1268], ["Mo", 0.7319, 0.7672, 0.0607], ["Se", 0.3991, 0.4329, 0.9922], ["Se", 0.3969, 0.432, 0.1281], ["Mo", 0.8983, 0.0985, 0.0594], ["Se", 0.5667, 0.7673, 0.992], ["Se", 0.5653, 0.7673, 0.1289], ["Mo", 0.7318, 0.267, 0.0591], ["Se", 0.3985, 0.9324, 0.9909], ["Se", 0.3972, 0.9318, 0.1263], ["Mo", 0.8991, 0.5992, 0.0594], ["Se", 0.566, 0.269, 0.9912], ["Se", 0.565, 0.2648, 0.1281], ["Mo", 0.0662, 0.9319, 0.0581], ["Se", 0.7302, 0.6002, 0.993], ["Se", 0.7329, 0.5994, 0.1282], ["Mo", 0.0654, 0.432, 0.0599], ["Se", 0.7316, 0.0993, 0.9911], ["Se", 0.7316, 0.1004, 0.1268], ["Y", 0.2117, 0.8137, 0.7102], ["Y", 0.9421, 0.3215, 0.7796], ["Si", 0.2386, 0.1968, 0.4952], ["O", 0.7241, 0.0705, 0.5433], ["Y", 0.6653, 0.332, 0.8123], ["Si", 0.6239, 0.505, 0.7203], ["O", 0.2069, 0.267, 0.2668], ["O", 0.8305, 0.5255, 0.3707], ["O", 0.9778, 0.6415, 0.4759], ["O", 0.2276, 0.9789, 0.641], ["O", 0.1965, 0.8184, 0.3133], ["O", 0.6746, 0.7815, 0.5715], ["O", 0.7467, 0.9937, 0.4158], ["O", 0.9238, 0.3357, 0.6878], ["O", 0.4631, 0.9134, 0.5166], ["O", 0.0153, 0.9837, 0.6917], ["Y", 0.3653, 0.3349, 0.6311], ["O", 0.1518, 0.5808, 0.5573], ["O", 0.4221, 0.627, 0.5461], ["Y", 0.3791, 0.0306, 0.5663], ["Y", 0.6391, 0.0918, 0.4635], ["Y", 0.3095, 0.7149, 0.4884], ["O", 0.1965, 0.8167, 0.5467], ["Y", 0.5842, 0.3703, 0.5361], ["Y", 0.0153, 0.0716, 0.2525], ["O", 0.0151, 0.7495, 0.7458], ["O", 0.6204, 0.5884, 0.4987], ["O", 0.7274, 0.7411, 0.382], ["Y", 0.4643, 0.1629, 0.6994], ["O", 0.7272, 0.1792, 0.7828], ["O", 0.046, 0.199, 0.7637], ["O", 0.0612, 0.6724, 0.6386], ["O", 0.2226, 0.0514, 0.5148], ["O", 0.4609, 0.496, 0.3779], ["Si", 0.2243, 0.9612, 0.2876], ["O", 0.5375, 0.1457, 0.8747], ["Si", 0.5634, 0.6229, 0.5546], ["O", 0.287, 0.2083, 0.4316], ["Y", 0.367, 0.601, 0.7008], ["Y", 0.9166, 0.0667, 0.5544], ["O", 0.8394, 0.0578, 0.6408], ["Si", 0.845, 0.3914, 0.381], ["Y", 0.6093, 0.9599, 0.739], ["Y", 0.1915, 0.4076, 0.5506], ["O", 0.1502, 0.4718, 0.4648], ["Y", 0.6567, 0.7211, 0.8152], ["O", 0.5756, 0.9748, 0.298], ["O", 0.4984, 0.1678, 0.495], ["O", 0.8717, 0.7891, 0.8378], ["O", 0.2324, 0.4225, 0.6416], ["O", 0.5697, 0.7971, 0.6738], ["Y", 0.5671, 0.1612, 0.3145], ["O", 0.7732, 0.2816, 0.3344], ["O", 0.9756, 0.2937, 0.5672], ["Y", 0.3219, 0.2885, 0.3461], ["O", 0.7725, 0.3848, 0.5661], ["O", 0.7522, 0.6333, 0.6905], ["O", 0.1108, 0.9533, 0.2478], ["Y", 0.3079, 0.0233, 0.4279], ["O", 0.4026, 0.9761, 0.7472], ["O", 0.1067, 0.2839, 0.3845], ["Y", 0.3415, 0.0173, 0.8292], ["O", 0.4612, 0.7155, 0.4277], ["O", 0.4988, 0.7773, 0.7852], ["O", 0.7969, 0.4866, 0.878], ["O", 0.1318, 0.1502, 0.6092], ["Y", 0.0429, 0.2248, 0.6752], ["O", 0.7706, 0.8937, 0.7542], ["Y", 0.6639, 0.5525, 0.3386], ["O", 0.2096, 0.7913, 0.8387], ["O", 0.4787, 0.4794, 0.7014], ["O", 0.4874, 0.7129, 0.3237], ["O", 0.3748, 0.0274, 0.2542], ["O", 0.3007, 0.4779, 0.778], ["O", 0.2554, 0.7994, 0.4198], ["O", 0.6527, 0.3787, 0.7086], ["Y", 0.942, 0.4518, 0.5116], ["O", 0.4542, 0.2289, 0.7873], ["Y", 0.9789, 0.6677, 0.8291], ["O", 0.5234, 0.3327, 0.3203], ["O", 0.2922, 0.2058, 0.7011], ["O", 0.89, 0.9217, 0.4879], ["Y", 0.3964, 0.8399, 0.3447], ["O", 0.8001, 0.3238, 0.4428], ["Y", 0.7124, 0.8869, 0.3194], ["O", 0.4906, 0.0421, 0.39], ["Y", 0.7853, 0.8372, 0.6648], ["O", 0.1861, 0.0698, 0.8196], ["O", 0.9401, 0.0101, 0.3293], ["O", 0.8005, 0.9936, 0.2348], ["Si", 0.1292, 0.4295, 0.3997], ["O", 0.0127, 0.4656, 0.3798], ["O", 0.7208, 0.7043, 0.2732], ["O", 0.975, 0.8976, 0.5945], ["Si", 0.0992, 0.0026, 0.6352], ["O", 0.0746, 0.474, 0.85], ["Y", 0.0431, 0.711, 0.3907], ["Y", 0.979, 0.0563, 0.4137], ["O", 0.2219, 0.6454, 0.7382], ["Y", 0.9875, 0.9621, 0.7815], ["O", 0.0941, 0.1913, 0.4958], ["O", 0.0754, 0.9028, 0.4224], ["O", 0.5527, 0.5088, 0.5959], ["O", 0.4784, 0.6418, 0.8759], ["O", 0.4758, 0.2297, 0.6071], ["Y", 0.555, 0.8847, 0.5956], ["Y", 0.7775, 0.222, 0.617], ["O", 0.2741, 0.0722, 0.3372], ["Y", 0.6842, 0.7924, 0.4577], ["O", 0.6351, 0.5286, 0.7868], ["Y", 0.2955, 0.6425, 0.8233], ["O", 0.34, 0.3242, 0.5329], ["O", 0.324, 0.7797, 0.6276], ["Si", 0.1799, 0.7099, 0.5951], ["O", 0.5725, 0.0591, 0.6484], ["Y", 0.0206, 0.8359, 0.5111], ["Si", 0.4246, 0.6134, 0.3754], ["Y", 0.2872, 0.28, 0.7799], ["O", 0.8814, 0.4776, 0.7786], ["Y", 0.8959, 0.5467, 0.6964], ["O", 0.261, 0.5468, 0.3665], ["H", 0.3834, 0.976, 0.2247], ["H", 0.7177, 0.7005, 0.2339], ["H", 0.735, 0.0223, 0.2305], ["H", 0.2578, 0.3259, 0.237], ["H", 0.0387, 0.4572, 0.8868], ["H", 0.5914, 0.1119, 0.891], ["H", 0.4581, 0.569, 0.9009], ["H", 0.7565, 0.5137, 0.9063]]}, "definitions": "The barrier for holes is the channel's valence edge less the insulator's, and that for electrons is the insulator's conduction edge less the channel's. By our own rule, the glass's valence edge passes over one filled level for every 20 anions, which in oxides usually puts it 0.2 to 0.7 eV under the highest, and with nitrogen can put it further. Its conduction edge passes over up to as many empty levels that are spread over fewer than ten atoms.", "run_times": ["r²SCAN and HSE06 on the channel in our DFT code, 2 runs (3 to 12 atoms): 10 to 58 s each on 16 vCPUs (AMD EPYC).", "melt, quench and vibrations of the glass with PET-MAD, 6 runs (104 atoms): 2,905 to 3,006 s each on 4 vCPUs (AMD EPYC).", "r²SCAN relaxation of the glass in our DFT code, 6 runs (104 atoms): 149 to 583 s each on 16 vCPUs (AMD EPYC, Intel Xeon).", "levels of the glass in our DFT code, once with HSE06 and twice with dielectric-dependent PBE0, 6 runs (104 atoms): 224 to 432 s each on 16 vCPUs (AMD EPYC, Intel Xeon).", "melt and quench of the film with PET-MAD, 16 runs (129 atoms): 1,687 to 2,812 s each on 4 vCPUs (AMD EPYC).", "relaxation of the sheet on the film with PET-MAD and D3, 16 runs (165 atoms): 258 to 658 s each on 4 vCPUs (AMD EPYC, Intel Xeon).", "r²SCAN+rVV10 relaxation of the stack in our DFT code, 16 runs (165 atoms): 58 to 245 s each on 16 vCPUs (AMD EPYC, Intel Xeon)."]}